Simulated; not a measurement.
{"formula": "Ca2Zn4In3Ga", "space_group": "P-4m2", "property": "plasma frequency and Fermi velocity", "method": {"name": "r²SCAN", "program": "The DFT code and BoltzTraP2 26.3.1", "known_error": "In our tests on 28 metals, its plasma frequencies missed the measured ones by 13% in the median and were mostly too high, most of all in the magnets Fe and FeSn, at 1.7 and 2.6 times the measured."}, "notes": ["BoltzTraP2 interpolated the bands from 616 irreducible k-points. The sums over the Fermi surface are at 300 K, without spin–orbit coupling. The plasma frequency is Drude's, unscreened. All electrons are taken to have one mean free path λ, which isn't calculated. Correlations that make electrons heavier are left out."], "values": {"plasma_frequency_eV": 6.01, "rms_fermi_velocity_1e5_m_per_s": 9.18, "resistivity_times_mean_free_path_1e-16_ohm_m2": 12.9, "lowest_plasma_frequency_eV": 5.35, "highest_plasma_frequency_eV": 6.32, "resistivity_times_mean_free_path_along_best_axis_1e-16_ohm_m2": 11.8, "resistivity_times_mean_free_path_along_worst_axis_1e-16_ohm_m2": 15.5}, "structure": {"cell": {"a": 4.301, "c": 11.692}, "sites": [["Ca", "2g", 0, 0.5, 0.2575], ["Zn", "1a", 0, 0, 0], ["Zn", "1b", 0.5, 0.5, 0], ["Zn", "2g", 0, 0.5, 0.6372], ["In", "1c", 0.5, 0.5, 0.5], ["In", "2g", 0, 0.5, 0.8602], ["Ga", "1d", 0, 0, 0.5]], "relaxed_in": "r²SCAN", "starting_structure": "a calculated one from the Alexandria database"}, "ground_state": {"method": "r²SCAN", "program": "dft", "energy_above_hull_meV_per_atom": 83, "magnetic_order": "none"}, "notes_on_the_results": {"notes": ["The plasma frequency is 6.32 eV in the ab plane and 5.35 along c, with a root mean square of 6.01. On their own k-mesh, these sums have 0.36 states per eV and atom at the Fermi level.", "The resistivity times λ is 11.8 × 10⁻¹⁶ Ω m² in the ab plane and 15.5 along c, with a harmonic mean of 12.9."]}, "run_times": {"this_property": ["r²SCAN single point with band energies (10 atoms, 196 k-points, bands at 45 k-points): 23 s on 4 vCPUs (AMD EPYC).", "r²SCAN single point with band energies, 6 runs (10 atoms, 196 k-points): from 11 s (bands at 105 k-points) to 34 s (bands at 320 k-points) on 16 vCPUs (AMD EPYC), summing to 2.3 min.", "BoltzTraP2, band interpolation and Boltzmann transport, 4 runs (10 atoms, 6 bands): from 9 s (45 irreducible k-points) to 17 s (616 irreducible k-points) on 4 vCPUs (Intel Xeon), summing to 50 s.", "Together these used 42 vCPU-minutes."]}}